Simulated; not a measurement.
{"material": "amorphous Sn₇₈Al₂₂ oxide", "nominal_atomic_percent": {"Al": 7.61, "O": 65.4, "Sn": 26.99}, "how_its_cells_were_made": "The learned potential PET-MAD-S 1.6 cooled 6 melts of about 103 atoms (starting temperature 3200 to 3600 K) at 70 to 78 K/ps, with its pressure corrected to DFT's, to 45% of their starting temperature, and then to 300 K in a few ps. VASP, in r²SCAN+rVV10 without spin, then relaxed each glass's atoms and volume at 0 K. Springs kept the hot anions from pairing. So fast a quench leaves more disorder than a real glass has, and the composition may really crystallise or unmix.", "cell": "Number 5 of 6. One cell's values scatter about the glass's.", "atoms_in_the_cell": {"Al": 8, "O": 68, "Sn": 28}, "structure": {"method": "A learned potential's quench, last relaxed in r²SCAN+rVV10 by our DFT code.", "cubic_cell_side_angstrom": 10.884, "positions_angstrom": {"Al": [[0.06, 1.64, 6.23], [2.91, 8.55, 9.64], [6.55, 2.68, 7.33], [9.74, 1.03, 0.76], [4.9, 4.03, 3.83], [9.2, 0.88, 8.51], [5.33, 7.53, 9.23], [7.49, 8.99, 7.68]], "O": [[5.56, 2.44, 3.55], [8.93, 4.08, 7.04], [5.62, 5.36, 2.75], [0.22, 6.37, 1.97], [5.83, 2.42, 0.6], [10.8, 2.91, 4.96], [7.17, 2.34, 5.71], [8.29, 5.62, 1.19], [8.98, 9.79, 5.08], [9.42, 10.6, 2.02], [3.1, 1.28, 8.53], [5.55, 10.86, 9.68], [7.48, 1.83, 8.57], [3.41, 5.15, 0.48], [0.89, 3.58, 2.23], [3.97, 10.57, 2.98], [5.0, 1.89, 7.05], [3.83, 6.51, 8.84], [9.33, 1.29, 6.74], [2.47, 8.93, 4.54], [1.83, 3.38, 10.25], [3.3, 3.98, 3.02], [4.95, 8.1, 5.4], [6.99, 8.31, 9.24], [6.54, 10.31, 6.88], [8.91, 1.34, 4.1], [0.08, 0.12, 8.63], [0.66, 0.16, 5.46], [8.15, 7.62, 3.58], [4.31, 8.13, 10.71], [2.69, 2.07, 4.92], [8.76, 0.45, 10.3], [1.91, 8.81, 8.1], [8.77, 8.26, 0.85], [3.57, 10.56, 6.24], [7.34, 5.06, 5.04], [1.9, 4.26, 6.04], [1.21, 8.83, 1.48], [2.49, 10.16, 10.29], [0.14, 7.99, 6.48], [6.03, 8.07, 2.13], [10.56, 5.17, 10.62], [1.15, 2.3, 7.41], [1.25, 0.34, 2.98], [6.22, 4.35, 7.63], [1.45, 5.95, 4.24], [3.28, 1.53, 1.33], [10.17, 2.44, 9.21], [9.94, 5.87, 5.49], [0.72, 5.38, 8.21], [3.53, 7.47, 2.62], [6.6, 10.16, 3.84], [10.76, 8.62, 3.76], [0.61, 1.0, 0.36], [8.94, 9.91, 7.96], [9.03, 4.37, 3.29], [10.05, 7.89, 9.56], [9.22, 2.63, 1.08], [6.65, 10.85, 1.3], [2.85, 6.64, 6.47], [5.91, 6.82, 7.52], [4.47, 4.28, 5.51], [8.16, 7.65, 6.67], [8.43, 5.69, 8.95], [4.36, 8.94, 8.27], [6.06, 6.32, 10.56], [1.79, 7.16, 10.26], [3.44, 4.13, 8.2]], "Sn": [[7.71, 9.34, 2.21], [2.65, 3.42, 1.2], [7.96, 6.95, 10.45], [9.98, 4.38, 1.49], [4.87, 8.82, 3.62], [4.7, 0.1, 7.96], [2.37, 5.31, 9.53], [0.08, 7.48, 0.36], [3.09, 2.69, 6.87], [3.29, 8.56, 6.5], [5.25, 1.21, 2.1], [7.63, 0.37, 5.4], [6.88, 1.16, 10.41], [8.81, 3.36, 5.04], [2.52, 0.12, 4.56], [0.92, 6.02, 6.27], [1.52, 7.61, 3.14], [4.71, 6.66, 1.16], [7.6, 5.72, 7.02], [1.6, 3.84, 4.15], [9.47, 7.81, 5.12], [9.96, 4.35, 8.83], [10.32, 10.69, 3.83], [4.49, 5.48, 7.1], [2.04, 10.7, 1.2], [7.56, 5.78, 3.1], [10.8, 9.09, 8.13], [1.28, 1.54, 9.33]]}}, "density": {"method": "The volume that VASP's r²SCAN+rVV10 gave after the learned potential's quench.", "known_error": "It was 4% from the measured density (root mean square) in 45 oxide glasses and dense films.", "g_per_cm3": 5.96}, "thermal_conductivity": {"method": "Calculated by the harmonic theory of Allen and Feldman, in r²SCAN+rVV10 without spin, by our plane-wave PAW DFT code. That relaxed the cell's atoms again at its volume, to 0.003 eV/Å, and found its force constants by perturbation theory, at 500 eV and Γ. They were interpolated to 4×4×4 wavevectors, with the long-ranged forces of the Born charges. A mode's diffusivity sums its couplings to the others by the heat flux, and we gave that sum's delta function a Gaussian's standard deviation of 1.2 meV, which is four spacings of the lower half of the modes. The modes have Bose–Einstein statistics, and the structure is frozen at every temperature. Anharmonicity, the long free paths of sound waves, any electrons' heat and a film's interfaces are left out.", "known_error": "It usually reads low, and it failed its check on films. For about 55 bulk oxide glasses at room temperature, it gave a median 0.8 of the measured value, and 0.65 to 1.1 for eight in ten. About a quarter of those were measured as diffusivities, which we multiplied by our own heat capacities. For 19 oxide and nitride films the median was 0.8 too, but that range was 0.5 to 1.6, and it predicted the changes between one laboratory's films no better than assuming none. In–Zn and In–Ga–Zn oxides read 0.45 to 0.75, and no oxide of Hf or Zr could be checked. Other temperatures are nearly unchecked, and the cold values can be much lower still, as Si₃N₄'s was at 100 K.", "at_300_k_w_per_m_k": 0.81, "along_x_y_and_z_at_300_k_w_per_m_k": [0.811, 0.778, 0.841], "by_temperature_w_per_m_k": {"100 K": 0.411, "150 K": 0.565, "200 K": 0.675, "250 K": 0.754, "300 K": 0.81, "400 K": 0.88, "500 K": 0.919, "600 K": 0.943}}, "dielectric_response": {"method": "Perturbation theory in r²SCAN+rVV10 by our DFT code, on a shifted 2×2×2 mesh, with the ions' part from the harmonic modes at Γ. One soft mode can dominate that part in a cell.", "known_error": "These weren't themselves checked against measurements. In 356 oxide cells both constants were a median 2% above those of a method in VASP, whose static constant erred by about 25% against measured oxides. That one was 1.6 to 1.8 times too high for five of nine films with much La or Zr, and only 0.4 to 0.6 of the four highest measured constants, those of Nb₂O₅, SrTa₂O₆, LaLuO₃ and a bismuth borate.", "electronic_dielectric_constant": 4.01, "static_dielectric_constant": 12.5, "mean_born_charges_e": {"Al": 3.0, "O": -2.04, "Sn": 4.09}}, "run_times": ["r²SCAN+rVV10 relaxation, perturbation theory with a field and Allen–Feldman sums in our DFT code (104 atoms): 555 s on 16 vCPUs (AMD EPYC)."]}